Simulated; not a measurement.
{"formula": "NH4H2PO4", "space_group": "P2_12_12_1", "property": "band gap", "method": {"name": "HSE06, without phonons or spin–orbit coupling, but for the values that name the coupling", "program": "dft", "known_error": "In our tests on crystals of molecules or rare-gas atoms, HSE06's gap was 2 to 4.6 eV narrower than our G₀W₀'s and 3.8 narrower than one measured band gap, though 0.3 above one edge of absorption."}, "notes": ["Coordinates of k are in the reciprocal axes of the conventional cell.", "The remaining notes are on the crystal's structure and ground state.", "A real form can lie above another if it is made at high pressure or temperature. DFT can also misrank two forms, as r²SCAN puts rutile above anatase, and hcp Co above bcc."], "caution": "The crystal's structure or ground state is in some doubt; see the notes after the results.", "structure": {"cell": {"a": 6.929, "b": 7.76, "c": 8.605}, "sites": [["N", "4a", 0.1549, 0.2426, 0.1722], ["H", "4a", 0.0276, 0.2962, 0.2152], ["H", "4a", 0.0636, 0.4506, 0.8462], ["H", "4a", 0.1617, 0.2681, 0.0553], ["H", "4a", 0.1594, 0.1101, 0.1902], ["H", "4a", 0.1828, 0.6447, 0.008], ["H", "4a", 0.2292, 0.7025, 0.7278], ["P", "4a", 0.1533, 0.2286, 0.6943], ["O", "4a", 0.0295, 0.6418, 0.8661], ["O", "4a", 0.0992, 0.3233, 0.8508], ["O", "4a", 0.1826, 0.8928, 0.2237], ["O", "4a", 0.2123, 0.3817, 0.5837]], "relaxed_in": "r²SCAN+rVV10", "starting_structure": "a calculated one from the Materials Project"}, "values": {"band_gap_eV": 7.16, "gap_type": "indirect", "valence_top_at": "zone-boundary point k = (0.5, 0, 0.5)", "conduction_bottom_at": "Γ", "least_direct_gap_eV": 7.28, "least_direct_gap_at": "Γ", "band_gap_with_spin_orbit_eV": 7.16}, "measured": ["Measured on NH4H2PO4 (I-42d): optical gap 6.8 eV (approximate one-photon absorption edge)."], "ground_state": {"method": "r²SCAN+rVV10", "program": "dft", "energy_above_hull_meV_per_atom": 15, "band_gap_eV": 5.86, "magnetic_order": "none"}, "notes_on_the_results": {"notes": ["Spin–orbit coupling doesn't change the gap in r²SCAN on this structure, and so is taken not to change HSE06's.", "The remaining notes are on the crystal's structure and ground state.", "The crystal lies 15 meV per atom above another structure of this formula, one from the Materials Project in space group Fdd2."]}, "run_times": {"this_property": ["HSE06 single point with band energies (48 atoms, 3×3×3 k-mesh, bands at 7 k-points): 69 s on 16 vCPUs (AMD EPYC).", "r²SCAN single point (48 atoms, 24 k-points): 22 s on 4 vCPUs (Intel Xeon).", "r²SCAN single point (48 atoms, 96 k-points): 17 s on 16 vCPUs (Intel Xeon).", "r²SCAN single point with band energies, 2 runs (48 atoms, 24 k-points): 12 s (bands at 18 k-points) and 36 s (bands at 58 k-points) on 16 vCPUs (Intel Xeon).", "r²SCAN+SOC single point with band energies (48 atoms, 24 k-points, with a search for the band edges over many further k-points): 2.0 min on 16 vCPUs (Intel Xeon).", "Together these used 69 vCPU-minutes.", "Of these, the runs added for a study of the band edges with spin–orbit coupling (methods run: r²SCAN, r²SCAN+SOC) used 51 vCPU-minutes.", "A calculation may also rest on runs that weren't added for it."]}}